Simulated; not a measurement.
{"formula": "GaSe", "space_group": "P-6m2", "property": "large polarons", "method": {"name": "r²SCAN+rVV10, by Fröhlich's model and Feynman's solution of it, from the band masses, the Born charges and the vibrations at Γ, with the response to a field in r²SCAN", "program": "dft", "known_error": "In our tests on six simple semiconductors and halides, the electrons' coupling lay within 20% of the value that follows from measurements in five (listed by Devreese, arXiv:cond-mat/0004497) and was half of it in CuCl (whose measured phonon we took from memory), and holes, edges of d or f bands and compounds of Pb, Bi or Po weren't tested."}, "notes": ["Spin–orbit coupling is left out. Where the edge is made of the p, d or f levels of Se, it can change a mass severalfold, and the other values change with the mass.", "Masses are in electron masses, at the polar phonons' energy from each band edge, and α is the Fröhlich coupling. The model leaves out short-range forces, which can trap a carrier whatever its α.", "The remaining notes are on the crystal's structure and ground state.", "The gap in r²SCAN+rVV10 is typically 20 to 30% too narrow, by our tests."], "caution": "Some of these results are doubtful; see the notes after them.", "structure": {"cell": {"a": 3.755, "c": 16.064}, "sites": [["Ga", "2g", 0, 0, 0.0757], ["Ga", "2h", "1/3", "2/3", 0.4243], ["Se", "2g", 0, 0, 0.3523], ["Se", "2i", "2/3", "1/3", 0.1477]], "relaxed_in": "r²SCAN+rVV10", "starting_structure": "a measured one from the Crystallography Open Database"}, "values": {"electron_frohlich_coupling": 0.26, "electron_polaron_binding_meV": 7.9, "electron_polaron_mass_m_e": 0.15, "hole_frohlich_coupling": 0.535, "hole_polaron_binding_meV": 16, "hole_polaron_mass_m_e": 0.38, "mean_longitudinal_polar_phonon_meV": 30}, "ground_state": {"method": "r²SCAN+rVV10", "program": "dft", "energy_above_hull_meV_per_atom": 0, "magnetic_order": "none"}, "notes_on_the_results": {"notes": ["ε∞ is 6.86 and ε₀ is 8.97, and 1/ε∞ − 1/ε₀, as a mean over directions, is 0.0325. The longitudinal polar modes that screen most lie at about 30 meV.", "Electrons, at Γ: the conductivity mass is 0.14, and α uses ⟨√m⟩² = 0.14. Summed over the polar modes, α is 0.26, and with a mean phonon of 30 meV the length √(ħ/2mω) is 29.7 Å. The polaron is bound by 7.9 meV, and its mass is 0.15. Another valley, 0.07 eV further from the gap, is left out.", "Holes, at Γ: the conductivity mass is 0.33, and α uses ⟨√m⟩² = 0.52. Summed over the polar modes, α is 0.53, and with a mean phonon of 31 meV the length √(ħ/2mω) is 15.4 Å. The polaron is bound by 16.4 meV, and its mass is 0.38. With the band's anisotropy, the coupling is taken to add to the polaron's mass as α = 0.80 would in a round band. By direction and band, the masses run from about 0.12 to 1.6 or more, so one mass stands for them only roughly.", "The lowest vibration at Γ, at 19 cm⁻¹, is too near zero to tell whether the crystal would distort.", "With so narrow a calculated gap, ε∞ and a light band's mass can be far off, and the polarons' values with them."]}, "run_times": {"this_property": ["r²SCAN+rVV10 finite-difference Γ-point phonons with their ground state (8 atoms, 128 k-points): 60 s on 16 vCPUs (AMD EPYC).", "r²SCAN DFPT permittivity and Born charges with their ground state (8 atoms, 128 k-points, 784-point k-mesh for the field's response in a reduced basis): 3.6 min on 16 vCPUs (Intel Xeon).", "r²SCAN+rVV10 single point with band energies, 4 runs (8 atoms, 72 k-points): from 14 s (bands at 24 k-points) to 20 s (bands at 42 k-points) on 4 vCPUs (AMD EPYC), summing to 65 s.", "Together these used 78 vCPU-minutes."]}}